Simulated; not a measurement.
{"formula": "Sc5Hf", "space_group": "C2/m", "property": "a calculation that gave no result", "of": {"calculation": "a calculation of field gradients", "settings": {"element": "Sc", "spin_orbit": false}}, "method": {"name": "a calculation of field gradients, for the crystal as relaxed in r²SCAN", "program": "dft"}, "caution": "The crystal's structure or ground state is in some doubt; see the notes after the results.", "structure": {"cell": {"a": 5.642, "b": 9.775, "c": 5.654, "beta": 109.3}, "sites": [["Sc", "2a", 0, 0, 0], ["Sc", "4g", 0, 0.3367, 0], ["Sc", "4h", 0, 0.1667, 0.5], ["Hf", "2d", 0, 0.5, 0.5]], "relaxed_in": "r²SCAN", "starting_structure": "a calculated one from the Alexandria database"}, "ground_state": {"method": "r²SCAN", "program": "dft", "energy_above_hull_meV_per_atom": 103, "magnetic_order": "antiferromagnetic"}, "notes_on_the_results": {"notes": ["The electrons settled in another state when they were calculated again.", "The remaining notes are on the crystal's structure and ground state.", "Another structure of this formula, one from Alexandria in space group Amm2, lies 71 meV per atom below the crystal.", "Only some starts reach its moments, and DFT often gives such a metal moments that the real one lacks, so this one's may not be real."]}, "run_times": {"this_calculation": ["r²SCAN single point with electric field gradients, 3 runs (12 atoms, spin-polarised): from 2.2 min (300 k-points) to 12 min (726 k-points) on 16 vCPUs, summing to 21 min."]}}